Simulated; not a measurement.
{"formula": "BaNi2Ir", "space_group": "R3m", "property": "Mössbauer parameters", "of": {"nucleus": "193Ir"}, "method": {"name": "r²SCAN", "program": "dft", "known_error": "These runs use the DFT code's usual PAW data, as the ground state did."}, "notes": ["The hyperfine field rests on the calculated magnetic order, leaves out its orbital and dipolar parts, which can be as large, and isn't given as a value. It has hardly been tested at this nucleus, and may be several times off.", "Spin–orbit coupling is left out, which can move the gradients at and beside Ir. In our tests it moved some heavy elements' by next to nothing, and Bi's in Bi₂Se₃ by over half.", "The gradients are those of the magnetic state, whose order, uneven filling of the orbitals or slight distortion can give a site a gradient or an asymmetry that the structure's symmetry forbids."], "caution": "The crystal's structure or ground state is in some doubt; see the notes after the results.", "structure": {"cell": {"a": 4.203, "c": 16.512}, "sites": [["Ba", "3a", 0, 0, 0], ["Ni", "3a", 0, 0, 0.1759], ["Ni", "3a", 0, 0, 0.4957], ["Ir", "3a", 0, 0, 0.8192]], "relaxed_in": "r²SCAN", "starting_structure": "a calculated one from the Alexandria database"}, "values": {"sites": {"Ir": {"isomer_shift_mm_per_s": 2.14, "quadrupole_splitting_mm_per_s": 3.11, "Vzz_1e21_V_per_m2": 20.2, "asymmetry": 0, "Vzz_axis": "along c", "contact_hyperfine_field_T": null}}}, "ground_state": {"method": "r²SCAN", "program": "dft", "energy_above_hull_meV_per_atom": 43, "magnetic_order": "ferromagnetic", "kind_of_order_is_decided_in_this_method": false}, "notes_on_the_results": {"notes": ["The parameters are for atoms at rest. Velocities are for the γ ray of 73 keV. The splitting has the sign of eQVzz, for the ground level's tabulated quadrupole moment Q of +751 mb (Stone, IAEA, INDC(NDS)-0833, 2021).", "At Ir the calculation gives a contact hyperfine field of −12.6 T, counted as positive along the crystal's net spin moment.", "By Löwdin's projections in the DFT code, Ir's d orbitals hold 8.08 electrons, and dxy + dx²−y² − (dxz + dyz)/2 − dz² is −0.37, with z along the axis of Vzz. These counts move charge from anions to cations, so they compare only between sites with like neighbours, and to about 0.03 electron. A positive imbalance makes Vzz more positive, but uneven p orbitals, which aren't counted, often outweigh it.", "The isomer shift is against Ir metal, from the density at the nucleus by a straight line that is fitted to the measured shifts of 7 sites. So few sites make the known error itself unsure, and five of them are complex ions, which we calculated in salts of our own choice.", "The remaining notes are on the crystal's structure and ground state.", "Another structure of this formula, one from Alexandria in space group R-3m, lies 17 meV per atom below the crystal.", "The magnetic order is undecided, since the lowest states are too close to rank with confidence. DFT often gives a metal weak moments that the real one lacks, so this one's may not be real."]}, "run_times": {"this_property": ["r²SCAN single point with electric field gradients (4 atoms, 12,544 k-points, spin-polarised): 3.3 min on 16 vCPUs (Intel Xeon).", "r²SCAN single point with electric field gradients on a coarser k-mesh as a check (4 atoms, 5,324 k-points, spin-polarised): 6.1 min on 4 vCPUs (Intel Xeon).", "r²SCAN single point (4 atoms, 2,704 k-points, spin-polarised): 73 s on 16 vCPUs (Intel Xeon).", "Together these used 97 vCPU-minutes."]}}